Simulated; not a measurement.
{"material": "I4/mmm Mn₂Au(001) on Cmc2₁ MoP₂(010)", "family": "joints between two conductors", "design": {"substrate": "MoP2", "film": "Mn2Au", "fit": 1}, "method": "One abrupt interface between two stoichiometric slabs in vacuum, at 0 K, with the film strained to the substrate. Indices are on the axes of each space group's standard setting. Each crystal was relaxed beforehand in r²SCAN+rVV10 in VASP. The learned potential PET-MAD ranked its faces and endings, and with D3 chose the arrangement, and but for magnetic metals and some other magnets set the film's thinning and inner displacements and each slab's far face, which DFT holds as they are. r²SCAN+rVV10 in our DFT code (PAW, 480 eV, dipole correction) relaxed up to 6 Å on each side of the interface, and the same atoms of each slab alone, for up to three pairs of endings. The values are those of the pair with the highest work of separation less the cost of its two cuts, which is the potential's less what the bare slabs gain in DFT.", "check_against_measurements": {"summary": "The works were compared with published values for 30 pairs. The 6 pairs of solid elements, whose values rest on estimated surface energies, were 0.27 J/m² off (root mean square), but the 24 of a metal on a carbide, nitride or boride, mostly measured as liquid drops and then raised by 28% (the median by which the solid metals' calculated surface energies exceed their liquids' measured surface tensions), were 1.3 J/m² too high on average, and their differences hardly beat predicting none (1.15 against 1.26 J/m²). The work functions of 41 faces, nearly all of elements, were 0.31 eV off, and 0.11 eV too low on average. Works between other compounds, and the distance, are unchecked. About a fifth of the library was added after this comparison: most of its magnets, ordered alloys and semimetals, every crystal of over 24 atoms, and those with Pr, Nd or a noble gas.", "properties": {"work of separation": {"bar": "missed, with an error in a change of 1.18 J/m², against a bar of 0.45 and 1.44 for predicting no change", "least_change_taken_as_resolved": "1.45 J/m²"}, "contact potential": {"bar": "missed, with an error in a change of 0.41 eV, against a bar of 0.30 and 0.82 for predicting no change", "least_change_taken_as_resolved": "0.45 eV"}}}, "warnings": ["r²SCAN often makes a magnetic metal's moments too large, as it may Mn₂Au's.", "Nothing tests how far the two crystals would react in time, or whether this interface could be grown. Other faces, endings or oxygen contents can give very different values."], "caution": "Some of these results are doubtful; see the notes after them.", "substrate": {"formula": "MoP2", "space_group": "Cmc2_1", "lattice_lengths_A": [3.156, 11.183, 4.99], "face": "(010)", "cells_in_the_ending": 1, "outer_planes_before_relaxing": "P, MoP at 1.3 Å", "on_the_relaxed_bare_face": "each element's outermost atom lies at a depth of 0.0 Å for P and 1.3 Å for Mo", "bare_work_function_eV": 4.93}, "film": {"formula": "Mn2Au", "space_group": "I4/mmm", "lattice_lengths_A": [3.306, 3.306, 8.453], "face": "(001)", "cells_in_the_ending": 1, "outer_planes_before_relaxing": "Mn, Mn at 1.4 Å, Au at 2.8 Å", "on_the_relaxed_bare_face": "each element's outermost atom lies at a depth of 0.0 Å for Mn and 2.9 Å for Au", "space_group_note": "The group is that without the spins. The cell was relaxed in a magnetic order of lower symmetry.", "note": "The lattice lengths are the unstrained crystal's, and the bare levels the strained film's.", "bare_work_function_eV": 3.9}, "fit": "3 cells of Mn₂Au(001) on 2 of MoP₂(010), with [010] along [100], in 31.5 Å² and 63 atoms; the film is strained by +0.6% and −4.5% in the plane and +2.2% along its normal", "values": {"work_of_separation_J_per_m2": 3.06, "shortest_distance_across_A": 2.33, "contact_potential_eV": -1.03}, "standard_errors": {}, "definitions": {"work_of_separation_J_per_m2": "The energy to part the interface into two relaxed slabs, with the film still strained.", "shortest_distance_across_A": "The shortest distance between an atom of the substrate and one of the film.", "contact_potential_eV": "The film's work function less the substrate's, on the bare faces that join."}, "search": ["the learned potential PET-MAD, with D3's dispersion, relaxed 32 placings of 2 pairs of endings, and has a work of separation of 5.13 J/m² for this one", "MoP₂ ends, before relaxing and in one cell of its face, in P, MoP at 1.3 Å", "Mn₂Au ends, before relaxing and in one cell of its face, in Mn, Mn at 1.4 Å, Au at 2.8 Å", "the potential has no spin, and was given V in place of Mn", "in the search, magnetic Mn₂Au kept its bulk's structure throughout"], "other_endings": [], "bonding": "shortest distance across 2.33 Å (Mn–P, the film's atom first); contacts within 1.17 times their covalent radii and 0.7 Å of both atoms' shortest: Mn–P 31.8 per nm² at 2.33–2.59 Å, Mn–Mo 12.7 per nm² at 2.66–3.06 Å", "magnetism": ["bulk Mn₂Au is antiferromagnetic, with 4.0 µB on Mn, which came lowest from 8 collinear starts in VASP's r²SCAN before it was relaxed, by 216 meV for each magnetic atom; longer and non-collinear orders weren't tried, and the real crystal's may differ", "in our DFT code's spheres, which differ from VASP's, its magnetic atoms nearest the interface have 3.4 to 3.8 µB on Mn, against 4.2 µB on Mn at the bare face; inside the slab they have 3.9 µB on Mn", "Mn₂Au's cells are counted as magnetic ones, and its slab's moments needn't cancel", "with spins started as in the bulk, the joined cell has −1.4 µB, and its parts 0.6"], "moments_of_the_structures_atoms_bohr_magnetons": [0.01, 0.12, 0.0, -0.01, 0.02, -0.0, -0.0, 0.0, 0.0, 0.0, -0.0, 0.0, 0.0, 0.02, -0.01, 0.02, -0.09, -0.04, 0.01, 0.12, 0.0, -0.01, 0.02, -0.0, -0.0, 0.0, 0.0, -0.0, 0.0, 0.0, 0.0, -0.07, -0.01, -0.07, 0.01, 0.0, -0.09, -3.99, 3.94, -0.0, -3.88, 3.91, 0.02, -3.91, 3.36, -0.09, -3.99, 3.94, -0.01, -3.91, 3.87, -0.0, -3.76, 3.84, -0.09, -3.99, 3.94, -0.0, -3.9, 3.86, -0.02, -3.7, 3.35], "structure": {"cell_A": [[3.156, 0.0, 0.0], [0.0, 9.98, 0.0], [0.0, 0.0, 43.2]], "symbols": "P Mo P P Mo P P Mo P P Mo P P Mo P P Mo P P Mo P P Mo P P Mo P P Mo P P Mo P P Mo P Au Mn Mn Au Mn Mn Au Mn Mn Au Mn Mn Au Mn Mn Au Mn Mn Au Mn Mn Au Mn Mn Au Mn Mn", "substrate_atoms": 36, "positions_from_the_learned_potential_A": [[1.57, 3.59, 7.43], [3.15, 4.97, 8.78], [1.57, 1.91, 8.83], [1.57, 4.4, 10.51], [3.15, 2.49, 10.74], [1.57, 1.01, 11.95], [0.0, 3.48, 13.04], [1.58, 4.99, 14.24], [0.0, 1.9, 14.51], [3.16, 4.4, 16.06], [1.58, 2.49, 16.33], [0.0, 0.98, 17.53], [1.58, 3.51, 18.58], [0.0, 5.02, 19.78], [1.57, 1.84, 19.95], [1.57, 4.37, 21.54], [3.15, 2.56, 21.67], [1.56, 2.01, 23.42], [1.57, 8.58, 7.43], [3.15, 9.96, 8.78], [1.57, 6.9, 8.83], [1.57, 9.39, 10.51], [3.15, 7.48, 10.74], [1.57, 6.0, 11.95], [0.0, 8.47, 13.04], [1.58, 9.98, 14.24], [0.0, 6.89, 14.51], [3.16, 9.39, 16.06], [1.58, 7.48, 16.33], [0.0, 5.97, 17.53], [1.58, 8.51, 18.64], [0.0, 9.97, 19.89], [1.58, 6.9, 20.08], [1.59, 9.35, 21.9], [0.01, 7.5, 21.84], [1.56, 5.63, 23.3], [3.13, 7.0, 35.77], [1.55, 8.66, 34.32], [3.13, 7.0, 32.91], [1.55, 8.66, 31.46], [3.13, 7.0, 30.0], [1.55, 5.34, 28.6], [3.13, 7.0, 27.14], [1.55, 8.66, 25.68], [3.13, 7.0, 24.28], [3.13, 3.67, 35.77], [1.55, 5.34, 34.32], [3.13, 3.67, 32.91], [1.55, 5.34, 31.46], [3.13, 3.67, 30.0], [1.55, 2.01, 28.6], [3.13, 3.67, 27.14], [1.55, 5.34, 25.68], [3.13, 3.67, 24.28], [3.13, 0.35, 35.77], [1.55, 2.01, 34.32], [3.13, 0.35, 32.91], [1.55, 2.01, 31.46], [3.13, 0.35, 30.0], [1.55, 8.66, 28.6], [3.13, 0.35, 27.14], [1.55, 2.01, 25.68], [3.13, 0.35, 24.28]], "relaxed_positions_A": [[1.57, 3.59, 7.43], [3.15, 4.97, 8.78], [1.57, 1.91, 8.83], [1.57, 4.4, 10.51], [3.15, 2.49, 10.74], [1.57, 1.01, 11.95], [0.0, 3.48, 13.04], [1.58, 4.99, 14.24], [0.0, 1.9, 14.51], [3.16, 4.4, 16.06], [1.58, 2.49, 16.33], [0.0, 0.98, 17.53], [1.58, 3.47, 18.62], [-0.0, 4.98, 19.82], [1.57, 1.85, 20.04], [1.57, 4.41, 21.67], [3.15, 2.57, 21.81], [1.57, 1.86, 23.52], [1.57, 8.58, 7.43], [3.15, 9.96, 8.78], [1.57, 6.9, 8.83], [1.57, 9.39, 10.51], [3.15, 7.48, 10.74], [1.57, 6.0, 11.95], [0.0, 8.47, 13.04], [1.58, 9.98, 14.24], [0.0, 6.89, 14.51], [3.16, 9.39, 16.06], [1.58, 7.48, 16.33], [0.0, 5.97, 17.53], [1.58, 8.49, 18.62], [-0.0, 9.95, 19.9], [1.57, 6.86, 20.03], [1.57, 9.25, 21.74], [-0.0, 7.41, 21.8], [1.57, 5.96, 23.23], [3.14, 7.12, 35.77], [1.56, 8.79, 34.32], [3.14, 7.12, 32.91], [1.56, 8.79, 31.46], [3.14, 7.12, 30.0], [1.56, 5.48, 28.61], [3.14, 7.17, 27.16], [1.57, 8.93, 25.63], [3.14, 7.33, 24.46], [3.14, 3.8, 35.77], [1.56, 5.46, 34.32], [3.14, 3.8, 32.91], [1.56, 5.46, 31.46], [3.14, 3.8, 30.0], [1.56, 2.15, 28.63], [3.14, 3.82, 27.15], [1.56, 5.5, 25.71], [3.14, 3.75, 24.32], [3.14, 0.47, 35.77], [1.56, 2.13, 34.32], [3.14, 0.47, 32.91], [1.56, 2.13, 31.46], [3.14, 0.47, 30.0], [1.56, 8.77, 28.66], [3.14, 0.43, 27.24], [1.56, 2.05, 25.84], [3.15, -0.04, 23.42]], "largest_force_eV_per_A": 0.076}, "notes_on_the_results": {"warnings": ["The crystals have begun to react or mix, and the values include that. These atoms have lost at least half of their shortest bonds to their own crystal, and are bonded to the other: 2 P of MoP₂ (from P to Mn)."]}, "run_times": ["structure search with the learned potential PET-MAD and D3 (63 atoms): 119 s on 16 vCPUs (AMD EPYC).", "r²SCAN+rVV10 relaxation of a slab in our DFT code, 3 runs (27 to 63 atoms): 62 to 1,503 s each on 16 vCPUs (Intel Xeon).", "r²SCAN+rVV10 single point of a slab in our DFT code, 3 runs (27 to 63 atoms): 25 to 357 s each on 16 vCPUs (Intel Xeon)."]}